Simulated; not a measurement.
{"formula": "AgI", "space_group": "P6_3mc", "property": "Raman spectrum", "method": {"name": "harmonic modes at Γ, from force constants by displacements in r²SCAN+rVV10, and Born charges and Raman tensors by perturbation theory in r²SCAN, with Placzek's formula for a powder's areas at 532 nm and 300 K, off resonance", "program": "The DFT code, with our own scripts for the modes, their symmetries and their areas", "known_error": "In our tests on 40 insulators, half of 110 measured Raman lines were met within 1.4%, and nine in ten within 7%; the line of largest area was the one that is measured strongest in 8 of 10 crystals (whose spectra we took from memory), and no efficiency was set against a measured one."}, "notes": ["Strongest means of largest area. Widths aren't calculated, and a narrow line may stand taller.", "Only a few kinds of bond are examined in naming a mode's motion, so it may also stretch others.", "Polar modes are given at their transverse frequencies, with only the Raman area that is scattered within about 15 cm⁻¹ of those. Their longitudinal and oblique waves scatter at other frequencies, and are left out of the lines, the total and the shares.", "Stability away from Γ wasn't calculated.", "The values leave out spin–orbit coupling.", "The remaining notes are on the crystal's structure and ground state.", "A real form can lie above another if it is made at high pressure or temperature. DFT can also misrank two forms, as r²SCAN puts rutile above anatase, and hcp Co above bcc.", "r²SCAN+rVV10 puts Cu's and Ag's filled d levels too high, so such a compound's gap is typically 1 to 2 eV too narrow, and can close.", "With spin–orbit coupling a gap in r²SCAN+rVV10 is usually too narrow, so it needn't be nearer the real one than the gap without."], "caution": "Some of these results are doubtful; see the notes after them.", "values": {"lines_allowed_by_symmetry": 4, "strongest_line_cm-1": 111, "strongest_line_percent_of_area": 45, "strongest_line_efficiency_1e-9_per_cm_per_sr": 520, "total_efficiency_1e-9_per_cm_per_sr": 1200, "lines": [{"frequency_cm-1": 14, "symmetry": "E2", "area_percent_of_strongest": null, "kinetic_energy_and_motion": "Ag 54%, I 46%"}, {"frequency_cm-1": 104, "symmetry": "E1", "area_percent_of_strongest": 59, "kinetic_energy_and_motion": "Ag 54%, I 46%; stretches Ag–I"}, {"frequency_cm-1": 105, "symmetry": "A1", "area_percent_of_strongest": 61, "kinetic_energy_and_motion": "Ag 54%, I 46%; stretches Ag–I"}, {"frequency_cm-1": 111, "symmetry": "E2", "area_percent_of_strongest": 100, "kinetic_energy_and_motion": "I 54%, Ag 46%; stretches Ag–I"}], "optical_modes_by_where_symmetry_allows_them": {"Raman": "2E2", "Raman and infrared": "A1 + E1", "neither Raman nor infrared": "2B1"}, "mean_electronic_permittivity": 4.67}, "measured": ["Measured: electronic permittivity 4.2 (β (wurtzite))."], "structure": {"cell": {"a": 4.605, "c": 7.539}, "sites": [["Ag", "2b", "1/3", "2/3", 0], ["I", "2b", "1/3", "2/3", 0.3742]], "relaxed_in": "r²SCAN+rVV10", "starting_structure": "a measured one from the Crystallography Open Database"}, "ground_state": {"method": "r²SCAN+rVV10", "program": "dft", "energy_above_hull_meV_per_atom": 22, "magnetic_order": "none"}, "notes_on_the_results": {"notes": ["Its lines under 50 cm⁻¹ aren't counted among the strongest, in the shares or in the efficiencies. They lie close to the laser's own line, and their areas go nearly as the inverse square of an unsure frequency. As calculated, and in percent of the strongest line above 50 cm⁻¹, the area is 30 at 14 cm⁻¹.", "With a least direct gap of only 1.79 eV in r²SCAN+rVV10, the Raman strengths are rough, and in our test a gap of 1.2 eV gave ZnO the wrong strongest line. They grow fast as a gap narrows, so any error in the gap shows in them, and a laser of 2.33 eV that is near the real gap, or above it, gives other strengths, by resonance.", "The lowest frequency is too near zero to tell whether the crystal would distort, since for such a vibration a real one under 20 cm⁻¹ can't be told from an imaginary one.", "The remaining notes are on the crystal's structure and ground state.", "The crystal lies 22 meV per atom above another structure of this formula, one from the Materials Project in space group P6_3mc too but with its atoms arranged differently."]}, "run_times": {"this_property": ["r²SCAN+rVV10 finite-difference Γ-point phonons with their ground state (4 atoms, 144 k-points): 12 s on 16 vCPUs (AMD EPYC).", "r²SCAN DFPT permittivity and Born charges with their ground state (4 atoms, 144 k-points, further k-points of its own for the field's response): 39 s on 4 vCPUs (AMD EPYC).", "r²SCAN DFPT Raman tensors and χ⁽²⁾ with their ground state (4 atoms, 75 k-points, 320-point k-mesh for the density and further k-points of its own for the field's response): 61 s on 16 vCPUs (AMD EPYC).", "Together these used 22 vCPU-minutes."]}}